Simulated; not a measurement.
{"formula": "Ru2MnGe", "space_group": "P4/mmm", "property": "relaxed structure and formation energy", "method": {"name": "r²SCAN", "program": "dft", "known_error": "On magnetic metals in our tests, it missed measured formation enthalpies by 0.08 eV per atom and volumes by 2% on average. Its competing phases and elements may have used any of our builds. Put on one zero, their energies agreed within 0.13 meV per atom in nine of ten, but about one magnetic run in fifty ended in another state."}, "notes": ["A learned potential took the relaxation's first steps, and DFT finished it. No distortion of lower symmetry was looked for, except any that an order of spins or orbitals brings, so the crystal may be unstable against one.", "The hull is built from a list of measured and predicted phases of these elements, in the same method. Most of those were relaxed by a learned potential and then loosely by DFT, which in a few left the potential's cell as it was.", "In our tests the cohesive energies of 22 transition metals missed by 0.4 eV per atom on average, and a compound carries its elements' errors in proportion.", "The states at the Fermi level are averaged over about 0.1 eV.", "The formation energy is relative to hcp Ru, antiferromagnetic δ-Mn (lower in r²SCAN than its usual form) and diamond Ge.", "r²SCAN can give a metal moments that are too large, or that the real one lacks, and can choose the wrong order."], "caution": "Some of these results are doubtful; see the notes after them.", "structure": {"cell": {"a": 4.208, "c": 3.011}, "sites": [["Ru", "2e", 0, 0.5, 0.5], ["Mn", "1a", 0, 0, 0], ["Ge", "1c", 0.5, 0.5, 0]], "relaxed_in": "r²SCAN", "before_relaxation": {"source": "a calculated one from the Open Quantum Materials Database", "space_group": "P4/mmm", "cell": {"a": 4.236, "c": 3.036}, "sites": [["Ru", "2e", 0, 0.5, 0.5], ["Mn", "1a", 0, 0, 0], ["Ge", "1c", 0.5, 0.5, 0]]}}, "values": {"formation_energy_eV_per_atom": -0.303, "energy_above_hull_meV_per_atom": 49, "cohesive_energy_eV_per_atom": 5.23, "band_gap_eV": 0.0, "states_at_fermi_level_per_eV_per_atom": 0.38, "unenhanced_sommerfeld_coefficient_mJ_per_K2_per_mol_of_atoms": 0.91, "density_g_per_cm3": 10.27, "volume_Å3_per_atom": 13.33, "magnetic_order": "ferromagnetic", "kind_of_order_is_decided_in_this_method": false, "net_moment_μB_per_formula_unit": 3.13, "dimensions_of_bonding": 3, "is_polar": false, "nearest_neighbours_Å": {"Ru–Ge": 2.59, "Ru–Mn": 2.59}, "neighbours": {"Ru": "4 Mn at 2.59 Å, 4 Ge at 2.59 Å and 6 Ru (4 at 2.98 and 2 at 3.01 Å)", "Mn": "8 Ru at 2.59 Å, 4 Ge at 2.98 Å and 2 Mn at 3.01 Å", "Ge": "8 Ru at 2.59 Å, 4 Mn at 2.98 Å and 2 Ge at 3.01 Å"}, "lowest_mixture_of_other_formulas": [{"formula": "MnRu", "space_group": "Pm-3m", "share_of_atoms": 0.5, "formation_energy_eV_per_atom": -0.122, "structure_is_by_analogy": true}, {"formula": "Ru2Ge3", "space_group": "Pbcn", "share_of_atoms": 0.417, "formation_energy_eV_per_atom": -0.326, "structure_is_from": "the Materials Project"}, {"formula": "Ru", "share_of_atoms": 0.083}], "energy_above_that_mixture_meV_per_atom": -106}, "notes_on_the_results": {"notes": ["The crystal lies 49 meV per atom above another structure of this formula, one from the Materials Project in space group Fm-3m. That structure has a formation energy of −0.352 eV per atom and 13.3 Å³ per atom, and is listed with 4 atoms in its primitive cell. On its own mesh of k-points, that structure's gap is zero in r²SCAN.", "The magnetic order is undecided, since the lowest states are too close to rank with confidence."]}, "run_times": {"relaxation_and_ground_state": ["The learned potential PET-OMat, first guess at the structure, which DFT may not use (4 atoms): 8 s on 4 vCPUs (Intel Xeon).", "r²SCAN single point, 13 runs (spin-polarised): from 5 s (4 atoms, 160 k-points) to 27 s (8 atoms, 864 k-points) on 4 vCPUs, summing to 3.7 min.", "r²SCAN single point, 3 runs (16 atoms, spin-polarised): from 15 s (224 k-points, light settings) to 51 s (960 k-points) on 16 vCPUs, summing to 84 s.", "r²SCAN relaxation (4 atoms, 686 k-points, spin-polarised, 4 steps): 7 s on 4 vCPUs (AMD EPYC).", "r²SCAN relaxation, 5 runs (spin-polarised, 4 steps): from 10 s (4 atoms, 3,872 k-points) to 21 s (16 atoms, 196 k-points) on 16 vCPUs (AMD EPYC), summing to 69 s.", "r²SCAN single point with band energies (4 atoms, 3,840 k-points, bands at 354 k-points, spin-polarised): 9 s on 16 vCPUs (AMD EPYC).", "Together these used 59 vCPU-minutes."]}}